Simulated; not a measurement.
{"formula": "PrInO3", "space_group": "Pnma", "property": "doping limits", "method": {"name": "r²SCAN supercells of the charged native defects, at one k-point, corrected for their size, and set against HSE06's band edges", "program": "VASP 6.6.1, with our DFT code for the band edges and the permittivity, and pydefect 0.10.1 for the correction", "known_error": "Where two crystals' limits differed by 0.75 eV or more, the one with the lower value had reached the higher measured carrier density in 26 of 26 p-type pairs, mostly against three oxides, and 36 of 47 n-type ones, and in wide gaps the limits can be too hopeful by 0.7 eV or more."}, "notes": ["The limits are from vacancies of Pr, In and O; interstitial Pr, In and O; the antisites O on Pr, O on In, Pr on O, In on O and In on Pr. Net charges are in brackets, with any spin. With its electrons paired, each is taken at its usual charges, or, if it has none, at growing charges of both signs, up to one that is too great for it, and beyond 4 only as far as its ions' full charges lead. Unpaired electrons are tried where one of those states has a level for them. A listed state needn't be the defect's stable one anywhere in the gap, and at a high charge may include carriers that the host traps beside it. The supercell has 80 atoms, and its images lie 11.4 Å apart. There, at one mean-value k-point, away from Γ, VASP relaxed 92 defect structures with PBEsol, and then, with r²SCAN, each defect's best at each charge that it held. A relaxation stops, often at its first step in the second functional, once it is predicted to gain under 4 meV more in the first or 8 meV in the second, and that gain is counted. One that runs out of steps may have up to 50 meV left. The size correction (after Kumagai and Oba) uses a static permittivity of 18 to 22 by axis.", "A limit is the Fermi level at which the first of these native defects costs nothing, and says nothing of whether a dopant dissolves or is shallow.", "The remaining notes are on the crystal's structure and ground state.", "Pr is calculated as trivalent, with its 4f electrons held in the core, so their moment and levels are left out. Its PAW file is pslibrary's, regenerated with an added f projector that was set by agreement with VASP.", "Pr's filled 4f level can really lie above the anions' bands, and narrow the gap greatly.", "The gap in r²SCAN is usually too narrow, unless a real 4f level lies inside it."], "caution": "Some of these results are doubtful; see the notes after them.", "structure": {"cell": {"a": 5.958, "b": 8.205, "c": 5.676}, "sites": [["Pr", "4c", 0.0606, 0.25, 0.4812], ["In", "4a", 0, 0, 0], ["O", "4c", 0.4526, 0.25, 0.6182], ["O", "8d", 0.1971, 0.5618, 0.6945]], "relaxed_in": "r²SCAN", "starting_structure": "a calculated one from the Materials Project"}, "values": {"host_band_gap_eV": 4.21, "p_type_limit_above_valence_band_eV": 0.68, "n_type_limit_below_conduction_band_eV": 0.17, "growth_for_these_limits": "the best for each doping"}, "ground_state": {"method": "r²SCAN", "program": "our DFT code", "energy_above_hull_meV_per_atom": 0, "magnetic_order_without_4f_moments": "none"}, "notes_on_the_results": {"notes": ["Aligned by the mean electrostatic potential, HSE06's valence-band top lies 0.67 eV below r²SCAN's, and its conduction-band bottom 0.14 eV above r²SCAN's, whose gap is 3.40 eV with the supercell's settings. The 4f electrons of Pr are held in the core, so any band edge, level or trapping that they would bring is left out. The chemical potentials are bounded by the crystal's competing phases, calculated in our DFT code with r²SCAN at 0 K, and by O₂ at 1000 K and 1 bar, with free energies from CODATA and the NIST-JANAF tables. Any lower form of its own formula is ignored.", "p-type limit: 0.68 eV, counted from the valence-band top into the gap. With the Fermi level there, the O vacancy (2+) costs nothing. This is in the growth that favours p-type doping most, with chemical potentials, counted from the elements at 0 K, of −7.22 eV for Pr, −3.14 eV for In and −1.10 eV for O, in equilibrium with O₂ gas at 1000 K and 1 bar and solid Pr₂O₃ from the Materials Project.", "In that growth, with the Fermi level at the valence-band top, the formation energies, in the order in which the donors would pin it, are −1.36 eV for the O vacancy (2+), −0.99 eV for In on O (5+), −0.09 eV for Pr on O (5+), 0.20 eV for interstitial In (3+), 0.91 eV for In on O (4+, spin 1/2), 1.64 eV for In on O (3+), 2.77 eV for Pr on O (4+, spin 1/2), 2.27 eV for interstitial Pr (3+), 1.20 eV for the O vacancy (+, spin 1/2), 3.35 eV for interstitial In (2+, spin 1/2), 5.88 eV for Pr on O (3+), 5.08 eV for In on O (2+, spin 1/2), 5.40 eV for O on In (2+, spin 3/2), 5.69 eV for interstitial Pr (2+, spin 1/2), 8.87 eV for Pr on O (2+, spin 1/2), 5.52 eV for O on Pr (+, spin 1), 6.13 eV for O on In (+), 6.16 eV for interstitial In (+), 8.06 eV for In on O (+) and 11.75 eV for Pr on O (+). Around the O vacancy (2+), its 2 nearest In (at first 2.17 Å away) move about 0.2 Å outwards, and its nearest Pr (at first 2.40 Å away) moves about 0.2 Å outwards.", "n-type limit: 0.17 eV, counted from the conduction-band bottom into the gap. With the Fermi level there, the In vacancy (3−) costs nothing. This is in the growth that favours n-type doping most, with chemical potentials, counted from the elements at 0 K, of −4.09 eV for Pr, 0.00 eV for In and −3.19 eV for O, in equilibrium with elemental In and solid Pr₂O₃ from the Materials Project.", "In that growth, with the Fermi level at the conduction-band bottom, the formation energies, in the order in which the acceptors would pin it, are −0.52 eV for the In vacancy (3−), −0.40 eV for the Pr vacancy (3−), 0.07 eV for In on Pr (2−), 0.89 eV for O on In (5−), 1.74 eV for O on Pr (5−), 0.95 eV for interstitial O (2−), 2.74 eV for O on In (4−, spin 1/2), 0.74 eV for In on Pr (−, spin 1/2), 3.12 eV for O on Pr (4−, spin 1/2), 2.47 eV for the Pr vacancy (2−, spin 1/2), 3.86 eV for O on Pr (3−), 3.87 eV for O on In (3−), 3.26 eV for the In vacancy (2−, spin 1/2), 7.78 eV for In on O (3−), 2.98 eV for interstitial O (−, spin 1/2), 6.09 eV for O on In (2−, spin 1/2), 6.12 eV for O on Pr (2−, spin 1/2), 7.31 eV for In on O (2−, spin 1/2), 7.27 eV for In on O (−), 8.02 eV for O on Pr (−) and 9.20 eV for O on In (−). Where a defect costs more at a greater charge, by these energies it never takes that charge with the Fermi level in the gap. Around the In vacancy (3−), its 6 nearest O (at first 2.17 Å away) move about 0.15 Å outwards.", "HSE06 often falls short in a gap this wide. DD-RSH-CAM, a hybrid whose exact exchange follows the crystal's screening in r²SCAN, puts the band edges 5.2 eV apart, by our DFT code and without spin–orbit coupling. In oxides that is often 0.5 eV or more too wide. With its edges in place of HSE06's, the same defects would give a p-type limit of 1.46 eV and an n-type limit of 0.44 eV. In our tests on four oxides and nitrides, published n-type limits lay within about 0.2 eV of DD-RSH-CAM's, and three p-type ones between the two hybrids'.", "O on Pr (3+), O on Pr (2+) and O on In (3+) are left out, since each doesn't hold that charge here, and takes electrons from the valence band or from distant atoms. Pr on O (−) is left out, since it doesn't hold that charge here, and gives electrons to the conduction band or to distant atoms. Whether a defect holds a charge was tested only in PBEsol or r²SCAN, so a state that is left out might be held with the Fermi level between r²SCAN's band edge and HSE06's. A hole or an electron in a wide orbital that is made of a band's own states is taken to move with that band's edge from r²SCAN to HSE06. The formation energies above include that change, which is 0.67 eV for the In vacancy (2−, spin 1/2).", "The remaining notes are on the crystal's structure and ground state.", "Learned potentials relaxed some other structures of this formula and put them higher, and DFT didn't calculate them, so one may still be lower."]}, "run_times": {"this_property": ["Our DFT code, r²SCAN single point (20 atoms, 36 k-points): 7 s on 4 vCPUs (AMD EPYC 9R45).", "Our DFT code, HSE06 single point with band energies (20 atoms, 24 k-points, bands at 2 k-points): 57 s on 16 vCPUs (AMD EPYC).", "Our DFT code, r²SCAN single point with band energies (20 atoms, 64 k-points, bands at 4 k-points): 18 s on 4 vCPUs (Intel Xeon 6975P-C).", "Our DFT code, r²SCAN DFPT Γ-point phonons, permittivity and Born charges with their ground state (20 atoms, 36 k-points, 144-point k-mesh for the field's response in a reduced basis): 27 min on 4 vCPUs (Intel Xeon 6975P-C).", "pydefect, finite-size charge corrections, 136 runs: 1 to 3 s each on 4 vCPUs (AMD EPYC), summing to 4.7 min.", "Our DFT code, r²SCAN DFPT permittivity and Born charges with their ground state (20 atoms, 36 k-points, 144-point k-mesh for the field's response in a reduced basis): 7.0 min on 4 vCPUs (Intel Xeon 6975P-C).", "Our DFT code, RPA@r²SCAN dielectric matrix at one q-point with its ground state (20 atoms, 2 k-points, 1,158 empty bands, 150 eV screening cutoff): 16 s on 16 vCPUs (AMD EPYC).", "Our DFT code, DD-RSH-CAM single point (20 atoms, 24 k-points): 29 s on 16 vCPUs (AMD EPYC).", "Our DFT code, DD-RSH-CAM's screened stand-in single point with band energies (20 atoms, 24 k-points, bands at 2 k-points): 2.5 min on 16 vCPUs (Intel Xeon).", "Its runs, timed or not, include those on the perfect crystal, and any on an element, but not those behind its hull of competing phases."]}}